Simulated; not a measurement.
{"formula": "CaPb", "space_group": "P4/mmm", "property": "optical response and colour of a metal", "method": {"name": "r²SCAN", "program": "dft", "known_error": "In our tests on 21 metals, its reflectance near 633 nm missed the measured one by 4 percentage points in the median, but by 19 to 28 in copper, TiN and AuAl₂, and in an earlier test by 38 in VN."}, "notes": ["The spectrum is that of independent particles, without local fields or spin–orbit coupling. The free electrons' damping isn't calculated, but taken as 0.1 eV. The transitions between bands are smeared by 0.1 eV, and their lifetimes, which would smooth peaks and dips, are left out.", "A reflectance is a flat surface's at normal incidence, and the colour is that of its mirror reflection in daylight. They and ε are means over polarisations. The film is free-standing and has that mean ε, and the sunlight is AM1.5G. The sphere is far smaller than the wavelength, and a value for a range is a mean over photon energy. The dip is the lowest clear local minimum from 390 to 750 nm, and its place is only rough.", "The lowest plasmon is taken as the first energy at which ε₁ rises through zero with an ε₂ under 2, or under 5 if that zero is sharp. The strongest peak of energy loss can lie far higher. Over 8 eV ε₁ often grazes zero, so the plasmon can be many eV wide, and another zero could have counted. Its energy hasn't been tested against measurement."], "structure": {"cell": {"a": 3.578, "c": 4.596}, "sites": [["Ca", "1a", 0, 0, 0], ["Pb", "1d", 0.5, 0.5, 0.5]], "relaxed_in": "r²SCAN", "starting_structure": "a calculated one from the Materials Project"}, "values": {"unscreened_plasma_energy_of_free_electrons_eV": 6.39, "least_unscreened_plasma_energy_over_polarisations_eV": 3.31, "polarisation_of_plasmon_and_onset": "across c", "lowest_plasmon_eV": 11.39, "interband_onset_eV": null, "reflectance_percent": {"450 nm": 36, "550 nm": 65, "633 nm": 73, "650 nm": 73}, "permittivity_at_633_nm": {"ε1": -6.0, "ε2": 7.1}, "dip_in_reflectance": {"wavelength_nm": 470, "reflectance_percent": 33}, "interband_ε2": {"0.5 eV": 23, "0.75 eV": 19, "1 eV": 17, "1.25 eV": 11, "1.5 eV": 8.9, "2 eV": 6.5, "3 eV": 9.2, "5 eV": 5.9}, "plasmonic_quality_−ε1/ε2_at_633_nm": 0.85, "colour_CIELAB": {"L*": 83, "a*": 2, "b*": 27, "C*": 28}, "sunlight_absorbed_by_an_opaque_piece_percent": 33, "daylight_through_a_10_nm_film_percent": 51, "width_of_hyperbolic_range_eV": 0.06, "absorption_of_a_small_sphere_in_water_um2_per_um3": {"400 to 700 nm": 29, "700 to 1350 nm": 3.0}, "mean_interband_ε2_from_800_to_2500_nm": 16}, "ground_state": {"method": "r²SCAN", "program": "dft", "energy_above_hull_meV_per_atom": 0, "magnetic_order": "none"}, "notes_on_the_results": {"notes": ["The free electrons' plasma energy is 6.39 eV (7.5 across c and 3.3 along c). The plasmon is given for light polarised across c, where the crystal conducts best. That polarisation's ε₁ first rises through zero at 2.59 eV, but with an ε₂ of 4.6 that is too damped to count as a plasmon. With such a loss a zero counts only if its width is under a fifth of its energy, and this one's width is 0.66 eV. The lowest zero that is sharp, or has little loss, is the plasmon at 11.39 eV.", "Up to 8 eV, the mean ε₂ of the transitions between bands has a local peak of 10 at 3.6 eV. For light polarised across c, the ε₂ of the transitions between bands is already over 1 at 0.3 eV, the lowest energy that is looked at, so no onset is given. A clear window, in which it stays under 1 just above the plasmon, is looked for only where the plasmon lies under 5 eV.", "At 633 nm, by axis, ε is −12 + 3.1i across c and 5.1 + 15i along c. Depending on the polarisation, it reflects 87% across c and 44% along c, a contrast of 43 points.", "Between 0.5 and 5 eV, a small sphere of it in water absorbs with its most prominent peak at 2.38 eV, where its cross-section for each volume is 65 μm² per μm³ and ε is −3.6 + 2.9i for the polarisation that absorbs most. By 5 eV that cross-section has risen further, to 91. The sphere's plasmon needs ε₁ near −3.5 and a small ε₂.", "From 0.99 eV to 1.05 eV the crystal is hyperbolic: ε₁ is negative for one polarisation and positive for another, and in both larger in size than ε₂. The loss matters least at 1.02 eV, where ε is −61 + 24i across c and 13 + 12i along c. Its lower end is set by the positive ε₁, and just beyond it ε is 11 + 11i along c. Its upper end is set by the positive ε₁, and just beyond it ε is 14 + 14i along c."]}, "run_times": {"this_property": ["r²SCAN single point with independent-particle optics (2 atoms, 972 k-points, 22 empty bands): 4.6 min on 4 vCPUs (AMD EPYC)."]}}